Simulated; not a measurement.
{"material": "amorphous Si₉₀B₁₀ oxynitride with 57% N", "nominal_atomic_percent": {"B": 3.97, "N": 34.36, "O": 25.92, "Si": 35.75}, "how_its_cells_were_made": "The learned potential PET-MAD-S 1.6 cooled 6 melts of about 99 atoms (starting temperature 4000 to 4300 K) at 110 to 120 K/ps, with its pressure corrected to DFT's, to 45% of their starting temperature, and then to 300 K in a few ps. VASP, in r²SCAN+rVV10 without spin, then relaxed each glass's atoms and volume at 0 K. Springs kept the hot anions from pairing. So fast a quench leaves more disorder than a real glass has, and the composition may really crystallise or unmix.", "caution": "Some of these results are doubtful; see the notes after them.", "cell": "Number 3 of 6. One cell's values scatter about the glass's.", "atoms_in_the_cell": {"B": 4, "N": 34, "O": 25, "Si": 35}, "structure": {"method": "A learned potential's quench, last relaxed in r²SCAN+rVV10 by our DFT code.", "cubic_cell_side_angstrom": 10.408, "positions_angstrom": {"B": [[4.38, 9.29, 6.64], [9.19, 3.31, 5.98], [6.07, 7.65, 7.23], [7.86, 1.28, 6.02]], "N": [[1.96, 4.25, 0.17], [6.46, 6.14, 1.27], [5.54, 7.18, 3.56], [5.79, 9.96, 3.92], [8.79, 7.73, 1.85], [8.96, 1.91, 5.9], [5.05, 1.86, 4.07], [9.87, 3.97, 4.87], [6.15, 2.6, 8.39], [1.2, 7.54, 1.38], [9.62, 8.98, 7.06], [3.62, 6.35, 6.61], [0.93, 0.1, 8.03], [9.99, 9.48, 10.22], [3.54, 1.67, 9.31], [3.68, 4.19, 8.16], [0.88, 1.57, 0.07], [10.35, 6.89, 3.87], [2.75, 9.93, 10.33], [7.97, 8.21, 4.69], [5.67, 10.34, 9.25], [2.78, 6.68, 9.35], [6.64, 0.77, 6.4], [8.05, 0.13, 8.81], [7.96, 5.67, 3.61], [3.3, 3.18, 2.54], [2.69, 7.25, 3.9], [7.04, 5.13, 9.1], [7.41, 7.26, 7.24], [3.53, 6.01, 1.6], [8.7, 3.99, 7.25], [5.5, 8.48, 6.17], [7.59, 7.88, 9.76], [0.0, 10.03, 2.2]], "O": [[1.45, 5.55, 5.51], [4.43, 0.38, 1.48], [8.77, 1.41, 0.78], [10.32, 3.4, 1.86], [8.45, 2.44, 3.19], [2.43, 10.28, 3.01], [5.05, 3.88, 0.04], [0.78, 10.06, 5.05], [7.49, 3.72, 0.99], [4.1, 0.12, 6.1], [1.67, 8.1, 6.35], [3.59, 8.9, 7.7], [5.93, 4.62, 6.67], [6.67, 9.19, 1.06], [3.72, 8.33, 1.6], [5.53, 4.44, 3.32], [9.8, 3.7, 9.73], [9.43, 6.18, 8.86], [5.33, 7.26, 8.35], [3.85, 3.95, 5.28], [0.63, 1.8, 3.68], [1.03, 4.76, 8.08], [1.44, 5.11, 2.7], [9.53, 6.42, 6.2], [6.49, 1.49, 1.76]], "Si": [[3.74, 7.3, 8.05], [4.28, 4.74, 6.62], [7.31, 7.61, 1.0], [0.54, 3.26, 0.37], [6.64, 0.96, 8.18], [7.02, 4.04, 7.77], [8.65, 7.79, 6.23], [2.34, 4.93, 9.03], [4.58, 3.07, 9.09], [7.84, 2.35, 1.7], [2.7, 7.12, 0.6], [10.11, 0.53, 0.76], [1.92, 0.78, 9.35], [4.01, 7.11, 2.86], [4.34, 3.41, 3.79], [6.25, 8.43, 4.55], [2.68, 4.48, 1.79], [9.67, 9.88, 8.54], [7.07, 9.5, 9.86], [4.28, 0.36, 10.08], [6.46, 4.74, 0.26], [5.36, 0.66, 5.21], [9.97, 2.99, 3.43], [1.3, 6.69, 2.93], [7.86, 6.6, 8.74], [0.79, 9.46, 6.56], [8.71, 7.12, 3.46], [10.31, 5.61, 5.06], [9.83, 4.66, 8.43], [2.38, 6.86, 5.56], [3.03, 9.85, 1.61], [6.46, 5.72, 3.03], [0.89, 0.23, 3.55], [5.5, 0.8, 2.78], [10.18, 8.54, 1.26]]}}, "density": {"method": "The volume that VASP's r²SCAN+rVV10 gave after the learned potential's quench.", "known_error": "It was 4% from the measured density (root mean square) in 45 oxide glasses and dense films.", "g_per_cm3": 2.8}, "thermal_conductivity": {"method": "Calculated by the harmonic theory of Allen and Feldman, in r²SCAN+rVV10 without spin, by our plane-wave PAW DFT code. That relaxed the cell's atoms again at its volume, to 0.003 eV/Å, and found its force constants by perturbation theory, at 500 eV and Γ. They were interpolated to 4×4×4 wavevectors, with the long-ranged forces of the Born charges. A mode's diffusivity sums its couplings to the others by the heat flux, and we gave that sum's delta function a Gaussian's standard deviation of 1.8 meV, which is four spacings of the lower half of the modes. The modes have Bose–Einstein statistics, and the structure is frozen at every temperature. Anharmonicity, the long free paths of sound waves, any electrons' heat and a film's interfaces are left out.", "known_error": "It usually reads low, and it failed its check on films. For about 55 bulk oxide glasses at room temperature, it gave a median 0.8 of the measured value, and 0.65 to 1.1 for eight in ten. About a quarter of those were measured as diffusivities, which we multiplied by our own heat capacities. For 19 oxide and nitride films the median was 0.8 too, but that range was 0.5 to 1.6, and it predicted the changes between one laboratory's films no better than assuming none. In–Zn and In–Ga–Zn oxides read 0.45 to 0.75, and no oxide of Hf or Zr could be checked. Other temperatures are nearly unchecked, and the cold values can be much lower still, as Si₃N₄'s was at 100 K.", "cautions": ["Some of these results are doubtful; see the notes after them."], "at_300_k_w_per_m_k": 1.24, "along_x_y_and_z_at_300_k_w_per_m_k": [1.18, 1.2, 1.35], "by_temperature_w_per_m_k": {"100 K": 0.475, "150 K": 0.752, "200 K": 0.964, "250 K": 1.12, "300 K": 1.24, "400 K": 1.41, "500 K": 1.51, "600 K": 1.57}, "notes_on_the_results": {"cautions": ["In this cell, halving or doubling the Gaussian changes the value at 100 K by 13%."]}}, "dielectric_response": {"method": "Perturbation theory in r²SCAN+rVV10 by our DFT code, on a shifted 2×2×2 mesh, with the ions' part from the harmonic modes at Γ. One soft mode can dominate that part in a cell.", "known_error": "These weren't themselves checked against measurements. In 356 oxide cells both constants were a median 2% above those of a method in VASP, whose static constant erred by about 25% against measured oxides. That one was 1.6 to 1.8 times too high for five of nine films with much La or Zr, and only 0.4 to 0.6 of the four highest measured constants, those of Nb₂O₅, SrTa₂O₆, LaLuO₃ and a bismuth borate.", "electronic_dielectric_constant": 3.31, "static_dielectric_constant": 6.4, "mean_born_charges_e": {"B": 1.88, "N": -2.23, "O": -1.87, "Si": 3.29}}, "notes_on_the_results": {"caution": ["In this cell, as last relaxed in r²SCAN+rVV10 by our DFT code, boron has only two neighbours within 2 Å at 1 of 4 sites. The learned potential's fast quench often leaves such atoms, which a real glass needn't have. In r²SCAN+rVV10, cells with them typically have a harmonic mode at 1,800 to 2,100 cm⁻¹, which cells without them lack."]}, "run_times": ["r²SCAN+rVV10 relaxation, perturbation theory with a field and Allen–Feldman sums in our DFT code (98 atoms): 322 s on 16 vCPUs (AMD EPYC)."]}